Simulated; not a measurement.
{"formula": "NbCoRuSn", "space_group": "F-43m", "property": "magnetic ordering temperature, exchange couplings and magnons", "method": {"name": "r²SCAN linear response, with a classical Monte Carlo", "program": "The DFT code and UppASD 6.0.2"}, "notes": ["The spins are turned slightly, with all the electrons free to relax, and the energy is mapped on E = −Σ J e·e over pairs of unit vectors, so a positive J favours parallel spins.", "The magnons are from linear spin-wave theory without anisotropy.", "The Curie–Weiss temperature is much rougher than an ordering temperature, and can have the wrong sign where couplings compete.", "A coupling's neighbours are the number of such pairs that an atom of its first site has, on average.", "The values leave out spin–orbit coupling.", "The remaining notes are on the crystal's structure and ground state.", "r²SCAN puts the magnetic metals Cr, Fe and Co too low in energy beside many of their compounds, so one that has been made can seem unstable, most of all where that element is among its competing phases.", "r²SCAN can choose the wrong magnetic order, or give one to a crystal that really has none."], "caution": "The crystal's structure or ground state is in some doubt; see the notes after the results.", "structure": {"cell": {"a": 6.287}, "sites": [["Nb", "4a", 0, 0, 0], ["Co", "4c", 0.25, 0.25, 0.25], ["Ru", "4d", 0.75, 0.75, 0.75], ["Sn", "4b", 0.5, 0.5, 0.5]], "relaxed_in": "r²SCAN", "starting_structure": "a calculated one from the Open Quantum Materials Database"}, "values": {"curie_temperature_K": 253, "mean_field_temperature_K": 296, "curie_weiss_temperature_K": 244, "model_keeps_the_order": true, "magnon_bandwidth_meV": 408, "spin_wave_stiffness_meV_Å2": 413, "exchange_stiffness_pJ_per_m": 5.3, "mean_spins_with_what_they_induce_μB": {"Co": 1.9, "Ru": 0.25}, "chief_couplings": [{"pair": "Co–Ru", "distance_Å": 3.14, "neighbours": 6, "J_meV": 6.58}, {"pair": "Co–Ru", "distance_Å": 5.44, "neighbours": 4, "J_meV": 1.08}, {"pair": "Co–Ru", "distance_Å": 5.44, "neighbours": 4, "J_meV": 0.44}, {"pair": "Co–Co", "distance_Å": 4.45, "neighbours": 12, "J_meV": 2.94}, {"pair": "Co–Co", "distance_Å": 6.29, "neighbours": 6, "J_meV": 1.09}, {"pair": "Co–Co", "distance_Å": 7.7, "neighbours": 24, "J_meV": 0.41}, {"pair": "Ru–Ru", "distance_Å": 4.45, "neighbours": 12, "J_meV": -0.63}]}, "ground_state": {"method": "r²SCAN", "program": "dft", "energy_above_hull_meV_per_atom": 30, "magnetic_order": "ferromagnetic"}, "notes_on_the_results": {"notes": ["In this calculation it is an insulator, with a gap of 0.20 eV. That is judged on a k-mesh, between whose points so narrow a gap may close. The moment on Nb (0.11 μB) counts as induced, and not as a spin. Induced moments are by Hirshfeld's partitioning. The spins of Ru are given the atoms' own moments, by Hirshfeld's partitioning, since the DFT code's figure for the moment that turns with each is much smaller, or of the other sign. The magnons depend on that choice, and are rough.", "All of one atom's couplings add up to: Co +98.0, Ru +36.1 meV. The model fades them out between 7 and 14 Å, and each sum is of the faded ones, though the chief couplings are given whole.", "In the model this order is stable against every small turn, so no spiral, canting or other order lies lower.", "The response is on a k-mesh of 432 points, with a smearing of 0.05 eV. The DFT code warned that this smearing is too wide for a gap on that mesh, so the couplings may be far from those at 0 K.", "Moments on 4d and 5d elements, here Ru, often shrink when they're turned far, which this model leaves out.", "With the same couplings, quantum spins that all had one S would have mean-field and Curie–Weiss temperatures (S + 1)/S times as large as these classical ones. But the model's moments differ in size, and if the real spins do too, no such factor holds.", "The remaining notes are on the crystal's structure and ground state.", "Calculated moments can open a gap as narrow as this crystal's in one that is really a metal, as r²SCAN's do in TaSe₂, though a real gap may also be wider."]}, "run_times": {"this_property": ["r²SCAN single point (4 atoms, 6×6×6 k-mesh, spin-polarised, light settings): 8 s on 4 vCPUs (Intel Xeon).", "r²SCAN single point with exchange couplings (4 atoms, 432 k-points, spin-polarised): 3.4 min on 4 vCPUs (Intel Xeon).", "UppASD, classical Heisenberg Monte Carlo temperature scan with the model's ground state and spin waves (2 spins and 364 couplings per cell, supercells of some thousands of spins): 3.9 min on 2 vCPUs (AMD EPYC).", "Together these used 22 vCPU-minutes."]}}